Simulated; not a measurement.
{"formula": "AgPd2O3", "space_group": "P-3m1", "property": "refractive index and optical absorption", "method": {"name": "r²SCAN by independent particles, moved to HSE06's gap, without excitons, local fields, phonons or spin–orbit coupling", "program": "dft", "known_error": "In our tests on 54 crystals with direct gaps over 1.2 eV, it missed the refractive index measured below the gap by 3% on average, while Abbe numbers were about a quarter too high, and absorption near the edge was often only half the measured."}, "notes": ["The onsets share the error of HSE06's gap. We have no test on such crystals, and in our tests on nine compounds of Pd, Pt or Ir without moments, none an oxide, fluoride or chloride, HSE06 missed the measured gap by 0.3 eV on average, either way.", "The remaining notes are on the crystal's structure and ground state.", "r²SCAN puts Cu's and Ag's filled d levels too high, so such a compound's gap is typically 0.8 to 1.5 eV too narrow, and can close."], "caution": "Some of these results are doubtful; see the notes after them.", "values": {"refractive_index_at_long_wavelengths": 3.27, "electronic_permittivity": 10.7, "refractive_index_at_589_nm": 4.55, "refractive_index_at_589_nm_by_polarisation": {"across c": 4.97, "along c": 3.67}, "birefringence_at_long_wavelengths": 0.485, "birefringence_at_589_nm": 1.307, "abbe_number": null, "onset_of_direct_absorption_at_1_per_μm_eV": 1.4, "onset_above_band_gap_eV": 0.34, "onset_of_direct_absorption_at_10_per_μm_eV": 1.94, "direct_absorption_at_589_nm_per_μm": 21, "efficiency_of_an_ideal_solar_cell_0.5_μm_thick_by_direct_absorption_percent": 23.7}, "structure": {"cell": {"a": 6.131, "c": 4.912}, "sites": [["Ag", "2d", "1/3", "2/3", 0.4412], ["Pd", "1a", 0, 0, 0], ["Pd", "3e", 0.5, 0, 0], ["O", "6i", 0.17, 0.83, 0.7986]], "relaxed_in": "r²SCAN", "starting_structure": "a calculated one from the Alexandria database"}, "ground_state": {"method": "r²SCAN", "program": "dft", "energy_above_hull_meV_per_atom": 54, "magnetic_order": "none"}, "notes_on_the_results": {"notes": ["Every transition is moved up by 0.81 eV, which makes the least direct gap 1.25 eV, as in HSE06. The band gap in HSE06 is 1.06 eV, and without phonons nothing is absorbed between the two.", "The transition across r²SCAN's least direct gap, at L, is weak: its Kane energy 2|p|²/m is 0.01 eV, as a mean over polarisations (0.02 across c and 0.00 along c). The first transition at that point whose mean Kane energy is 1 eV or more lies 2.47 eV higher.", "The polarisations' onsets lie close together: their spread, from where one reaches 1 per μm to where all do, is 0.02 eV.", "Up to 8 eV, the mean ε₂, smoothed by 0.1 eV, has peaks of 14 at 2.2 eV, 13 at 4.1 eV and 5.7 at 7.3 eV.", "Light of 589 nm lies above the direct gap, so the index there is the real part of a complex one, which we haven't tested and which can change fast with the wavelength. The mean index doesn't rise from 656 nm to 486, where it is 4.07 and 3.33, so it has no Abbe number.", "Sunlight (AM1.5G) offers 45.2 mA/cm² above the band gap of 1.06 eV, of which a film 500 nm thick on a mirror, with no reflection at its front, absorbs 33.8 by direct transitions. With only the radiative loss of a perfect absorber with that gap, a film's efficiency would be 23.7%. That is as uncertain as the absorption near the edge.", "The shift exceeds the gap that it corrects, so the strength of the absorption near the edge is uncertain.", "Spin–orbit coupling, which is left out, narrows the band gap by 0.10 eV, but hardly changes the least direct one."]}, "run_times": {"this_property": ["HSE06 single point with band energies (12 atoms, 150 k-points, bands at 6 k-points): 47 s on 16 vCPUs (AMD EPYC).", "r²SCAN single point with independent-particle optics (12 atoms, 243 k-points, 129 bands, k·p interpolation between the k-points): 61 s on 4 vCPUs (AMD EPYC).", "r²SCAN single point with independent-particle optics (12 atoms, 243 k-points, 1 k-point for the optics, 35 empty bands): 16 s on 4 vCPUs (AMD EPYC).", "Together these used 18 vCPU-minutes."]}}